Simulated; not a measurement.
{"property": "core-level binding energies and their shifts (XPS)", "surface": "hydroxylated monoclinic ZrO₂(-111), with 4.5 bridging OH per nm²", "species": "SiH4 (silane), adsorbed whole. 2 of its H are each bonded to 1 Zr of the surface; its Si is bonded to 2 O of the surface. Within the slab 1 Zr–O bond opened.", "structure_from": "r²SCAN+rVV10 in our DFT code relaxed it, after a search with a learned potential. It's the lowest structure found in which the adsorbate stays whole, and its reactions, which may lead lower, weren't searched for. In that functional it lies at -0.84 eV from the clean slab and the free adsorbate.", "series": ["Core levels after adsorption of the hydrides of Si, P, S and Cl on hydroxylated monoclinic ZrO₂(-111), with 4.5 bridging OH per nm², changing the element", "Core levels after adsorption of the chlorosilanes on hydroxylated monoclinic ZrO₂(-111), with 4.5 bridging OH per nm², changing the number of Cl", "Core levels after adsorption of the methylsilanes on hydroxylated monoclinic ZrO₂(-111), with 4.5 bridging OH per nm², changing the number of methyl groups", "Core levels after adsorption of the dimethylaminosilanes on hydroxylated monoclinic ZrO₂(-111), with 4.5 bridging OH per nm², changing the number of amino groups", "Core levels after adsorption of SiHx on hydroxylated monoclinic ZrO₂(-111), with 4.5 bridging OH per nm², changing the number of H", "Core levels after adsorption of the compounds SiX4 on hydroxylated monoclinic ZrO₂(-111), with 4.5 bridging OH per nm², changing the ligands", "Core levels after adsorption of the compounds MH4 on hydroxylated monoclinic ZrO₂(-111), with 4.5 bridging OH per nm², changing the central atom M", "Core levels after adsorption of SiH4 on hydroxylated crystalline oxides, changing the oxide", "Core levels after adsorption of SiH4 on monoclinic ZrO₂(-111), changing how the surface is ended"], "slab": "The slab was cut from the bulk crystal, with 3 trilayers, of which the lowest is held. Water was split on it, at places that were sought with the learned potential PET-MAD and ranked in r²SCAN+rVV10. Its back has the same ending, which is held too. Here its cell has 16 H, 78 O, 36 Zr and Si in all, on 1.33 nm², which makes 0.75 of the added species per nm². Every OH bridges two Zr, whereas half of those on the like face of HfO₂ are terminal, so the two differ in their sites as well as their cation.", "definition": "A binding energy is the energy that takes one electron out of that atom's core shell, with the other electrons relaxed and the nuclei held, as in the main line of an X-ray photoelectron spectrum (XPS). It counts from the clean face's vacuum level, with the substrate's own lines held where they are on the clean face, as spectra are aligned in practice. A measured spectrum counts from the sample's Fermi level, and so lies several eV lower, so it's the distances between the lines here, the substrate's included, that compare with one. A shift is this line less the other, so that a positive one is a higher binding energy. Its initial-state part is the change in the depth of the shell's Kohn–Sham level without a hole, and its final-state part is the rest, which is negative where the hole is better screened. Satellites, multiplets and vibrations are left out.", "method": "Plane-wave PAW DFT in VASP 6.6.1, in r²SCAN, HSE06 and PBEsol, all on that one structure, with a cutoff of 450 eV, real-space projectors, Gaussian smearing of 0.05 eV, the Γ point, and the Coulomb kernel cut off across the vacuum. The PAW files are H, O, Zr_sv and Si_GW. Each energy is the difference of two self-consistent total energies, with and without the hole (ΔSCF). The hole is spherical and has no spin, and the rest of the core is frozen. The runs have no spin. The electron leaves the slab. Our own classical correction turns the thin slab, with a hole in every cell, into a thick solid with one hole. It treats the hole as a charge in a layered dielectric (after Komsa and Pasquarello, Phys. Rev. Lett. 110, 095505, 2013), whose permittivity is the slab's own answer to a field in r²SCAN. With a hole the bands' fillings are held, with few or no empty bands, so VASP's warnings of too few bands and of their order are expected. The energy is minimised until a step gains under 3 meV, or for at most 16 steps (twice, if those still gain over 30), in PBEsol from the ground state's orbitals, and then in each other functional from the last one's. That aims at the state which grows out of the ground state, though where the hole pulls an empty level down, electrons can drift into it. Charges are Bader's, from critic2, and count the hole's own. They're only a rough guide to a shift, since a hole makes its atom's basin swell, and the border between two atoms of one element moves easily. So a species' gain of Bader electrons overstates what the hole draws from the slab, most of all where its atom is bonded to the surface. A bond here is a distance within about 0.4 Å of the sum of two covalent radii.", "scale": "The calculation gives only differences, so each functional is made to match one measured line of each element, which no shift depends on: Si 2p3/2 at 107.1 eV in SiH4 gas (our estimate from the 107.3 eV that Ozaki et al., 2016 give for Si 2p, which we take for the doublet's centre); O 1s at 539.9 eV in H2O gas (as given by Ozaki et al., 2016); Zr 3d5/2 at 178.8 eV from the Fermi level in zirconium (as given by the X-Ray Data Booklet), with HSE06 made to match r²SCAN on ZrCl4 gas instead. ", "known_errors": "Our lab check was on OH, water and small molecules on oxides, half of them on TiO₂. r²SCAN missed 14 measured shifts between two lines of one element in one sample by 0.30 eV on average, or 11% of their mean size (HSE06 by 0.31 eV and PBEsol by 0.29 eV), and by 1.1 at most, and had the right sign in 14 of the 14 of 0.2 eV or more. It missed 4 distances between lines of unlike elements by 0.34 eV on average, or 0.16% (HSE06 by 0.26 eV and PBEsol by 0.53 eV), and by 0.5 at most. That met our own marks. It had no case like this one, with such a species on this sort of substrate, so these values' errors may be larger. A transition metal's own line in a compound is less sure: r²SCAN missed 6 measured shifts of Ti, Cr, Fe and Co between gases by 0.45 eV on average, or 18% (HSE06 by 0.30 eV). The scale of Zr is set in a metallic crystal, and carries over to other materials less well. On such scales r²SCAN's binding energies of gases were off from measurements by -0.1 to +0.1 eV for Sn, -1.2 to -0.3 eV for Ti, -1.1 to -0.3 eV for Cr, +0.3 to +0.4 eV for Fe and +0.2 to +0.9 eV for Co (at most 0.3%), and no other element was tested. A distance between such a line and another element's has that error too, and shifts between like compounds should be surer. On the molecules by which we chose the PAW files, r²SCAN's shifts differed on average from those of all-electron PySCF, whose whole core relaxes, by 0.18 eV for Si (7%; 6 molecules; 0.11 eV in the final-state part alone), 0.03 eV for O (2%; 8 molecules; 0.05 eV in the final-state part alone) and 0.05 eV for Zr (2%; 4 molecules; 0.05 eV in the final-state part alone). In tests on a few insulators and semiconductors, a line moved by 0.03 eV on average and 0.16 at most with the holes twice as far apart, at the same coverage (21 holes, in PBEsol); by 0.03 eV on average and 0.10 at most with a thicker slab (9 holes, in PBEsol); by 0.01 eV on average and 0.08 at most with a finer k-mesh (15 holes, in PBEsol); by 0.03 eV on average and 0.13 at most with a cutoff of 600 eV and exact projectors (9 holes, in r²SCAN). Between our thin slabs of one compound, the distance of the substrate's own lines from each other varies by up to about 0.4 eV (0.7 in SrTiO₃). No shift of a surface species from a free molecule was checked against measurements, and such a one also has the error of the face's vacuum level. The lines are for this coverage, and include the field of the species in the other cells. In three PBEsol tests outside metals, a quarter of the coverage moved a line by 0.14 to 0.37 eV, or 14 to 27% of the species' change to the vacuum level. A line also depends on its structure: bonds 0.02 Å shorter moved one molecule's Hf 4f by 0.22 eV.", "substrate": {"about": "Its own lines are of a hole on one atom near the clean slab's middle, which is only 5 Å under its outermost atoms, moved by their initial-state shifts to the mean of that element's atoms there.", "binding_energy_eV": {"Zr 3d5/2": {"r²SCAN": 186.1, "HSE06": 186.12, "PBEsol": 185.78}, "O 1s": {"r²SCAN": 534.66, "HSE06": 534.63, "PBEsol": 534.83}}, "standard_deviation_of_those_atoms'_levels_in_r²SCAN_eV": {"Zr": 0.05, "O": 0.22}, "electronic_permittivity_in_the_slab's_middle_in_r²SCAN": 4.9, "change_of_the_vacuum_level_from_the_clean_face's_in_r²SCAN_eV": 0.39}, "lines": [{"line": "Si 2p3/2", "atom": "Si1", "which_is": "Si in SiH4, bonded to 4 H, and to 2 O of the surface", "atoms_like_it_with_itself": 1, "bond_lengths_ang": {"H": [1.5, 1.56, 1.57, 1.7], "surface O": [1.81, 1.82]}, "height_over_the_clean_face's_outermost_heavy_atom_ang": 0.7, "binding_energy_eV": {"r²SCAN": 105.22, "HSE06": 105.3, "PBEsol": 105.14}, "shifts": [{"from": "free SiH4's Si bonded to 4 H", "eV": {"r²SCAN": -1.88, "HSE06": -1.8, "PBEsol": -1.96}, "initial-state_part_in_r²SCAN_eV": 0.14, "final-state_part_in_r²SCAN_eV": -2.02}], "in_r²SCAN": {"bader_charge_without_and_with_the_hole_e": [2.87, 2.22], "species'_gain_of_bader_electrons_with_the_hole": 0.46, "correction_for_the_hole's_images_already_included_eV": 2.47}}, {"line": "O 1s", "atom": "O2", "which_is": "surface O bonded to 3 Zr, and to Si of the species", "atoms_like_it_with_itself": 1, "bond_lengths_ang": {"Zr": [2.2, 2.26, 2.28], "species Si": [1.81]}, "height_over_the_clean_face's_outermost_heavy_atom_ang": -1.1, "binding_energy_eV": {"r²SCAN": 534.94, "HSE06": 534.95, "PBEsol": 535.11}, "shifts": [{"from": "the substrate's own line", "eV": {"r²SCAN": 0.28, "HSE06": 0.32, "PBEsol": 0.28}, "initial-state_part_in_r²SCAN_eV": 0.01, "final-state_part_in_r²SCAN_eV": 0.27}], "in_r²SCAN": {"bader_charge_without_and_with_the_hole_e": [-1.46, -0.9], "correction_for_the_hole's_images_already_included_eV": 2.29}}, {"line": "Zr 3d5/2", "atom": "Zr3", "which_is": "surface Zr bonded to 6 O and H", "atoms_like_it_with_itself": 2, "bond_lengths_ang": {"O": [2.03, 2.08, 2.09, 2.15, 2.2, 2.29], "H": [2.22]}, "height_over_the_clean_face's_outermost_heavy_atom_ang": -1.6, "binding_energy_eV": {"r²SCAN": 186.05, "HSE06": 186.07, "PBEsol": 185.73}, "shifts": [{"from": "the substrate's own line", "eV": {"r²SCAN": -0.05, "HSE06": -0.06, "PBEsol": -0.05}, "initial-state_part_in_r²SCAN_eV": -0.1, "final-state_part_in_r²SCAN_eV": 0.05}], "in_r²SCAN": {"bader_charge_without_and_with_the_hole_e": [2.62, 2.65], "range_of_the_like_atoms'_initial-state_shifts_from_this_one_eV": [0.0, 0.13], "correction_for_the_hole's_images_already_included_eV": 2.21}}, {"line": "O 1s", "atom": "O4", "which_is": "surface O bonded to H and Zr, and to Si of the species", "atoms_like_it_with_itself": 1, "bond_lengths_ang": {"H": [0.96], "Zr": [2.2], "species Si": [1.82]}, "height_over_the_clean_face's_outermost_heavy_atom_ang": 0.6, "binding_energy_eV": {"r²SCAN": 536.87, "HSE06": 536.85, "PBEsol": 536.91}, "shifts": [{"from": "the substrate's own line", "eV": {"r²SCAN": 2.21, "HSE06": 2.21, "PBEsol": 2.08}, "initial-state_part_in_r²SCAN_eV": 0.86, "final-state_part_in_r²SCAN_eV": 1.35}], "in_r²SCAN": {"bader_charge_without_and_with_the_hole_e": [-1.4, -0.9], "correction_for_the_hole's_images_already_included_eV": 2.47}}], "agreement_of_the_functionals": {"shifts_whose_sign_they_agree_on": 3, "shifts_whose_sign_they_disagree_on": 0, "other_shifts_within_0.1_eV_of_zero_in_one_or_more": 1, "their_mean_span": "0.08 eV, or 8% of the shifts' mean size"}, "clean_face's_top_atoms'_binding_energies_in_r²SCAN_eV": ["O bonded to H and 2 Zr, 0.0 Å deep: 535.68", "O bonded to H and 2 Zr, 0.3 Å deep: 536.22", "Zr bonded to 7 O, 1.2 Å deep: 186.55", "O bonded to 3 Zr, 1.2 Å deep: 534.07", "Zr bonded to 6 O, 1.7 Å deep: 185.88", "O bonded to 4 Zr, 2.6 Å deep: 534.58", "Zr bonded to 7 O, 2.0 Å deep: 186.24", "O bonded to 3 Zr, 1.8 Å deep: 534.34", "O bonded to 3 Zr, 2.8 Å deep: 534.17"], "structure": {"about": "In Å, with z along the outward normal. The atoms with lines are numbered, and the rest of the species and the slab's nearest atoms follow.", "cell_ang": [[11.97, 0.0, 0.0], [-4.981, 11.115, 0.0], [0.0, 0.0, 23.0]], "atoms": ["Si1 0.00 0.00 0.00", "O2 0.29 0.20 -1.78", "Zr3 0.71 -1.91 -2.26", "O4 0.27 1.80 -0.06", "H 1.49 -0.31 0.31", "H -0.24 -1.53 -0.28", "H -1.63 0.24 -0.45", "H -0.49 -0.03 1.42", "H 0.17 2.33 0.73", "H 2.53 0.59 -0.39", "O 0.67 -2.24 -4.26", "Zr -1.83 0.62 -2.44", "O -0.57 -3.45 -1.69", "O 2.69 -1.25 -2.42", "O 1.93 -3.64 -1.92", "Zr 1.24 2.27 -1.98", "O -1.39 -1.37 -3.02", "O 2.92 1.22 -1.04", "H -2.92 -1.89 -0.49", "O -0.58 2.22 -3.23", "O -3.76 0.01 -2.08", "O 0.13 4.09 -1.62", "O 2.25 1.41 -3.56", "O -2.90 2.42 -2.18", "H 4.34 -1.26 -0.25", "O -3.46 -2.51 -0.99", "Zr 3.87 -3.04 -2.39", "Zr 0.42 -5.31 -1.95", "Zr -2.37 -3.37 -2.72", "Zr -1.08 -1.28 -5.14", "O 0.22 0.31 -5.28"]}, "run_times": ["the ground state of a slab in VASP, in PBEsol and then r²SCAN and then HSE06, with its answer to a field (131 atoms): 2,974 s on 16 vCPUs (Intel Xeon).", "a core hole of a slab in VASP, in PBEsol and then r²SCAN and then HSE06, 4 runs (131 atoms): 1,319 to 2,889 s each on 16 vCPUs (AMD EPYC, Intel Xeon)."]}